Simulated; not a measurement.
{"series": "Loss of a proton from Ce(IV) with n × fluoride, at a net charge of +4 − n", "what_changes": "the number of ligands, n", "about": "These values are gathered from the members' own records, and the series may have further members that aren't given here. A pair of members is compared in the methods that have both. The methods disagree on it if two put it in opposite orders, each by more than any stated margin, and it's otherwise too close to tell if one is within that margin. Signs are counted likewise. A percentage is null where the mean size is within the margin. Agreement between methods doesn't show that they're right.", "quantities": [{"quantity": "pKa, with 12 outer waters", "methods_and_checks": ["Single points in def2-TZVPD and SMD water, with any CCSD(T) in a local approximation (DLPNO) and near its basis limit, on B3LYP-D4's structures and vibrations of the lowest forms that a learned potential proposed, at 25 °C. Any CCSD(T) has ωB97M-V's outer waters. All methods share their arrangements, which scatter by about 6 kJ/mol a solute, so small differences between members may be chance. Against 183 pKa values of complexes and oxoacids that were measured, or follow from measured constants, ωB97M-V's values with 12 outer waters were 1.6 powers of ten off on average (26% of their mean size), with a mean error of −0.3. The other methods' average misses were: PBE0-D3(BJ) 2.2, r²SCAN-D4 2.6, CCSD(T) 2.1 (on 81). Between like-charged cases that differ only in the ion or the ligand, the 1548 changes were off by 55% of their measured mean size, and 90% of the 1221 of a power of ten or more had the right sign. Within one oxidation state, the 563 changes were off by 80% of their measured mean size, and 85% of the 362 of a power of ten or more had the right sign. The check of ωB97M-V, whose marks were 2 powers of ten, 50% and 85%, was missed. "], "members": [{"member": "n = 1", "note": "[CeF(H₂O)₇]³⁺ ⇌ [CeF(OH)(H₂O)₆]²⁺ + H⁺.", "ωB97M-V": 1.1, "PBE0-D3(BJ)": 0.8, "r²SCAN-D4": 0.1}, {"member": "n = 2", "note": "[CeF₂(H₂O)₆]²⁺ ⇌ [CeF₂(OH)(H₂O)₄]⁺ + H₂O + H⁺.", "ωB97M-V": 3.5, "PBE0-D3(BJ)": -0.1, "r²SCAN-D4": 0.9}, {"member": "n = 3", "note": "[CeF₃(H₂O)₅]⁺ ⇌ [CeF₃(OH)(H₂O)₃] + H₂O + H⁺.", "ωB97M-V": 4.3, "PBE0-D3(BJ)": 0.6, "r²SCAN-D4": 1.7}, {"member": "n = 4", "note": "[CeF₄(H₂O)₄] ⇌ [CeF₄(OH)(H₂O)₂]⁻ + H₂O + H⁺.", "ωB97M-V": 6.7, "PBE0-D3(BJ)": 4.0, "r²SCAN-D4": 4.8}, {"member": "n = 5", "note": "[CeF₅(H₂O)₂]⁻ ⇌ [CeF₅(OH)]²⁻ + H₂O + H⁺.", "ωB97M-V": 9.1, "PBE0-D3(BJ)": 6.6, "r²SCAN-D4": 8.4}], "agreement": {"margin": 0.5, "all methods": {"on_each_member's_sign": {"agree": 3, "disagree": 0, "too_close_to_tell": 2}, "on_each_pair's_order": {"agree": 8, "disagree": 1, "too_close_to_tell": 1}}, "PBE0-D3(BJ) against ωB97M-V": {"on_each_member's_sign": {"agree": 4, "disagree": 0, "too_close_to_tell": 1}, "on_each_pair's_order": {"agree": 8, "disagree": 1, "too_close_to_tell": 1}, "mean_difference": -2.56, "mean_absolute_difference_as_percent_of_the_mean_size": 51.8, "mean_absolute_difference_in_changes_between_members_as_percent_of_their_mean_size": 41.1}, "r²SCAN-D4 against ωB97M-V": {"on_each_member's_sign": {"agree": 4, "disagree": 0, "too_close_to_tell": 1}, "on_each_pair's_order": {"agree": 10, "disagree": 0}, "mean_difference": -1.76, "mean_absolute_difference_as_percent_of_the_mean_size": 35.6, "mean_absolute_difference_in_changes_between_members_as_percent_of_their_mean_size": 28.1}}}, {"quantity": "pKa, with no outer waters", "methods_and_checks": ["Single points in def2-TZVPD and SMD water, with any CCSD(T) in a local approximation (DLPNO) and near its basis limit, on B3LYP-D4's structures and vibrations of the lowest forms that a learned potential proposed, at 25 °C. Each species' form was chosen by ωB97M-V, allowing for outer waters, and so needn't be its lowest without them, or in another method. Against 184 pKa values of complexes and oxoacids that were measured, or follow from measured constants, ωB97M-V's values with no outer waters were 3.7 powers of ten off on average (61% of their mean size), with a mean error of −1.6. The other methods' average misses were: PBE0-D3(BJ) 3.7, r²SCAN-D4 3.6, LC-ωPBE-D3(BJ) 3.8, CCSD(T) 4.3 (on 98). Between like-charged cases that differ only in the ion or the ligand, the 1583 changes were off by 91% of their measured mean size, and 87% of the 1256 of a power of ten or more had the right sign. Within one oxidation state, the 564 changes were off by 118% of their measured mean size, and 85% of the 363 of a power of ten or more had the right sign. The check of ωB97M-V, whose marks were 2 powers of ten, 50% and 85%, was missed. "], "members": [{"member": "n = 1", "note": "[CeF(H₂O)₇]³⁺ ⇌ [CeF(OH)(H₂O)₆]²⁺ + H⁺.", "ωB97M-V": -7.0, "PBE0-D3(BJ)": -5.1, "r²SCAN-D4": -6.0, "LC-ωPBE-D3(BJ)": -5.2}, {"member": "n = 2", "note": "[CeF₂(H₂O)₇]²⁺ ⇌ [CeF₂(OH)(H₂O)₅]⁺ + H₂O + H⁺.", "ωB97M-V": -2.9, "PBE0-D3(BJ)": -1.8, "r²SCAN-D4": -1.6, "LC-ωPBE-D3(BJ)": -2.1}, {"member": "n = 3", "note": "[CeF₃(H₂O)₅]⁺ ⇌ [CeF₃(OH)(H₂O)₃] + H₂O + H⁺.", "ωB97M-V": 2.3, "PBE0-D3(BJ)": 3.4, "r²SCAN-D4": 3.3, "LC-ωPBE-D3(BJ)": 3.2}, {"member": "n = 4", "note": "[CeF₄(H₂O)₄] ⇌ [CeF₄(OH)(H₂O)₂]⁻ + H₂O + H⁺.", "ωB97M-V": 5.7, "PBE0-D3(BJ)": 7.1, "r²SCAN-D4": 7.0, "LC-ωPBE-D3(BJ)": 7.2}, {"member": "n = 5", "note": "[CeF₅(H₂O)₂]⁻ ⇌ [CeF₅(OH)]²⁻ + H₂O + H⁺.", "ωB97M-V": 7.6, "PBE0-D3(BJ)": 9.0, "r²SCAN-D4": 9.2, "LC-ωPBE-D3(BJ)": 8.9}], "agreement": {"margin": 0.5, "all methods": {"on_each_member's_sign": {"agree": 5, "disagree": 0}, "on_each_pair's_order": {"agree": 10, "disagree": 0}}, "PBE0-D3(BJ) against ωB97M-V": {"on_each_member's_sign": {"agree": 5, "disagree": 0}, "on_each_pair's_order": {"agree": 10, "disagree": 0}, "mean_difference": 1.38, "mean_absolute_difference_as_percent_of_the_mean_size": 27.1, "mean_absolute_difference_in_changes_between_members_as_percent_of_their_mean_size": 5.0}, "r²SCAN-D4 against ωB97M-V": {"on_each_member's_sign": {"agree": 5, "disagree": 0}, "on_each_pair's_order": {"agree": 10, "disagree": 0}, "mean_difference": 1.24, "mean_absolute_difference_as_percent_of_the_mean_size": 24.3, "mean_absolute_difference_in_changes_between_members_as_percent_of_their_mean_size": 4.0}, "LC-ωPBE-D3(BJ) against ωB97M-V": {"on_each_member's_sign": {"agree": 5, "disagree": 0}, "on_each_pair's_order": {"agree": 10, "disagree": 0}, "mean_difference": 1.26, "mean_absolute_difference_as_percent_of_the_mean_size": 24.7, "mean_absolute_difference_in_changes_between_members_as_percent_of_their_mean_size": 6.9}}}]}